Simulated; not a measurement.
{"formula": "Mg4PdPt5", "space_group": "Pmmm", "property": "relaxed structure and formation energy", "method": {"name": "r²SCAN", "program": "our DFT code", "known_error": "On alloys and other crystals with few anions or none in our tests, it missed measured formation enthalpies by 0.05 eV per atom and volumes by 1.5% on average. Its competing phases and elements may have used any of our builds. Put on one zero, their energies agreed within 0.13 meV per atom in nine of ten, but about one magnetic run in fifty ended in another state."}, "notes": ["A learned potential took the relaxation's first steps, and DFT finished it. No distortion of lower symmetry was looked for, except any that an order of spins or orbitals brings, so the crystal may be unstable against one.", "The values with spin–orbit coupling rest on a further run, with no atom moved. All the others leave it out. In our tests on six compounds, our DFT code and VASP differed by 0.01 eV per atom on average in the coupling's effect on the formation energy.", "The hull is built from a list of measured and predicted phases of these elements, in the same method. Most of those were relaxed by a learned potential and then loosely by DFT, which in a few left the potential's cell as it was.", "In our tests the cohesive energies of 22 transition metals missed by 0.4 eV per atom on average, and a compound carries its elements' errors in proportion.", "The states at the Fermi level are averaged over about 0.1 eV.", "A label such as Mg1 counts that element's sites, in the structure's order.", "The formation energy is relative to hcp Mg, fcc Pd (ferromagnetic in r²SCAN, unlike the real metal; the moments lower that metal by about 10 meV per Pd atom) and fcc Pt.", "Our list of phases has no other structure of this formula, so none was compared."], "structure": {"cell": {"a": 2.897, "b": 3.685, "c": 14.471}, "sites": [["Mg", "2q", 0, 0, 0.1935], ["Mg", "2q", 0, 0, 0.3985], ["Pd", "1a", 0, 0, 0], ["Pt", "1h", 0.5, 0.5, 0.5], ["Pt", "2t", 0.5, 0.5, 0.1018], ["Pt", "2t", 0.5, 0.5, 0.3002]], "relaxed_in": "r²SCAN", "before_relaxation": {"source": "a calculated one from the Alexandria database", "space_group": "Pmmm", "cell": {"a": 2.924, "b": 3.711, "c": 14.605}, "sites": [["Mg", "2q", 0, 0, 0.1935], ["Mg", "2q", 0, 0, 0.3986], ["Pd", "1a", 0, 0, 0], ["Pt", "1h", 0.5, 0.5, 0.5], ["Pt", "2t", 0.5, 0.5, 0.1015], ["Pt", "2t", 0.5, 0.5, 0.2998]]}}, "values": {"formation_energy_eV_per_atom": -0.731, "energy_above_hull_meV_per_atom": 46, "cohesive_energy_eV_per_atom": 4.67, "band_gap_eV": 0.0, "states_at_fermi_level_per_eV_per_atom": 0.39, "unenhanced_sommerfeld_coefficient_mJ_per_K2_per_mol_of_atoms": 0.91, "density_g_per_cm3": 12.68, "volume_Å3_per_atom": 15.45, "magnetic_order": "none", "formation_energy_with_spin_orbit_eV_per_atom": -0.699, "band_gap_with_spin_orbit_eV": 0.0, "states_at_fermi_level_with_spin_orbit_per_eV_per_atom": 0.4, "dimensions_of_bonding": 3, "is_polar": false, "nearest_neighbours_Å": {"Mg–Pt": 2.69, "Pd–Pt": 2.77}, "neighbours": {"Mg1": "8 Pt (4 at 2.69 and 4 at 2.81 Å), 1 Pd at 2.80 Å and 3 Mg (2 at 2.90 and 1 at 2.97 Å) [cuboctahedron]", "Mg2": "8 Pt (4 at 2.74 and 4 at 2.77 Å) and 4 Mg (2 at 2.90, 1 at 2.94 and 1 at 2.97 Å) [cuboctahedron]", "Pd": "8 Pt at 2.77 Å, 2 Mg at 2.80 Å and 2 Pd at 2.90 Å [cuboctahedron]", "Pt1": "8 Mg at 2.77 Å and 4 Pt (2 at 2.89 and 2 at 2.90 Å) [cuboctahedron]", "Pt2": "4 Mg at 2.69 Å, 4 Pd at 2.77 Å and 4 Pt (1 at 2.87, 2 at 2.90 and 1 at 2.95 Å) [cuboctahedron]", "Pt3": "8 Mg (4 at 2.74 and 4 at 2.81 Å) and 4 Pt (1 at 2.87, 1 at 2.89 and 2 at 2.90 Å) [cuboctahedron]"}, "lowest_mixture_of_other_formulas": [{"formula": "MgPt", "space_group": "P4/mmm", "share_of_atoms": 0.55, "formation_energy_eV_per_atom": -0.912, "structure_is_by_analogy": true}, {"formula": "MgPt3", "space_group": "Pm-3m", "share_of_atoms": 0.3, "formation_energy_eV_per_atom": -0.625, "structure_is_from": "the Materials Project"}, {"formula": "MgPd2", "space_group": "Pnma", "share_of_atoms": 0.15, "formation_energy_eV_per_atom": -0.587, "structure_is_from": "the Materials Project"}], "energy_above_that_mixture_meV_per_atom": 46}, "notes_on_the_results": {"notes": ["No lower state came from starting with parallel or opposed spins."]}, "run_times": {"relaxation_and_ground_state": ["The learned potential PET-MAD, first guess at the structure, which DFT may not use (10 atoms): 10 s on 4 vCPUs (AMD EPYC).", "Our DFT code, r²SCAN single point, 8 runs (10 atoms): from 13 s (200 k-points, light settings) to 29 s (588 k-points) on 4 vCPUs (AMD EPYC), summing to 2.6 min.", "Our DFT code, r²SCAN single point, 5 runs (20 atoms, spin-polarised, light settings): from 9 s to 18 s (both of those: 100 k-points) on 16 vCPUs (AMD EPYC), summing to 71 s.", "Our DFT code, r²SCAN relaxation, 2 runs (10 atoms): 14 s (252 k-points, 7 steps) and 15 s (588 k-points, 4 steps) on 16 vCPUs (AMD EPYC).", "Our DFT code, r²SCAN single point with band energies (10 atoms, 280 k-points, bands at 274 k-points): 15 s on 16 vCPUs (AMD EPYC).", "Our DFT code, r²SCAN single point with density of states (10 atoms, 126 k-points, 1,008-point k-mesh for the density of states): 9 s on 16 vCPUs (AMD EPYC).", "Our DFT code, r²SCAN+SOC single point with density of states (10 atoms, 126 k-points, 1,008-point k-mesh for the density of states): 33 s on 16 vCPUs (AMD EPYC).", "Together these used 53 vCPU-minutes."]}}